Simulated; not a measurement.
{"formula": "La6Ru3Bi", "space_group": "P2_1/m", "property": "plasma frequency and Fermi velocity", "method": {"name": "r²SCAN", "program": "The DFT code and BoltzTraP2 26.3.1", "known_error": "In our tests on 28 metals, its plasma frequencies missed the measured ones by 13% in the median and were mostly too high, most of all in the magnets Fe and FeSn, at 1.7 and 2.6 times the measured."}, "notes": ["BoltzTraP2 interpolated the bands from 712 irreducible k-points. The sums over the Fermi surface are at 300 K, without spin–orbit coupling. The plasma frequency is Drude's, unscreened. All electrons are taken to have one mean free path λ, which isn't calculated. Correlations that make electrons heavier are left out."], "structure": {"cell": {"a": 12.002, "b": 4.436, "c": 11.888, "beta": 107.73}, "sites": [["La", "2e", 0.034, 0.25, 0.3956], ["La", "2e", 0.1057, 0.25, 0.9434], ["La", "2e", 0.3607, 0.25, 0.5585], ["La", "2e", 0.5701, 0.25, 0.9125], ["La", "2e", 0.7321, 0.25, 0.2306], ["La", "2e", 0.7977, 0.25, 0.7272], ["Ru", "2e", 0.0089, 0.25, 0.1706], ["Ru", "2e", 0.348, 0.25, 0.8811], ["Ru", "2e", 0.813, 0.25, 0.5036], ["Bi", "2e", 0.4274, 0.25, 0.3042]], "relaxed_in": "r²SCAN", "starting_structure": "a calculated one from the Alexandria database"}, "values": {"plasma_frequency_eV": 1.64, "rms_fermi_velocity_1e5_m_per_s": 2.39, "resistivity_times_mean_free_path_1e-16_ohm_m2": 47.5, "lowest_plasma_frequency_eV": 1.39, "highest_plasma_frequency_eV": 1.78, "resistivity_times_mean_free_path_along_best_axis_1e-16_ohm_m2": 41.8, "resistivity_times_mean_free_path_along_worst_axis_1e-16_ohm_m2": 62.1}, "ground_state": {"method": "r²SCAN", "program": "dft", "energy_above_hull_meV_per_atom": 66, "magnetic_order": "none"}, "notes_on_the_results": {"notes": ["The plasma frequency is 1.78 eV along b, 1.72 at 3° from [10−1] and 1.39 at 3° from [101], with a root mean square of 1.64. On their own k-mesh, these sums have 0.54 states per eV and atom at the Fermi level.", "The resistivity times λ is 41.8 × 10⁻¹⁶ Ω m² at 6° from [10−1], 43.2 along b and 62.1 at 6° from [101], with a harmonic mean of 47.5.", "The remaining notes are on the crystal's structure and ground state.", "Started from a learned potential's guess instead, DFT relaxes the crystal into another form, with space group P2_1/m and 29.87 Å³ per atom, which is 4 meV per atom lower."]}, "run_times": {"this_property": ["r²SCAN single point with band energies, 7 runs (20 atoms, 84 k-points): from 38 s (bands at 39 k-points) to 3.8 min (bands at 712 k-points) on 16 vCPUs (Intel Xeon), summing to 17 min.", "BoltzTraP2, band interpolation and Boltzmann transport, 4 runs (20 atoms): from 2 s (7 bands, 39 irreducible k-points) to 5 s (8 bands, 712 irreducible k-points) on 4 vCPUs, summing to 12 s.", "Together these used 4.5 vCPU-hours."]}}